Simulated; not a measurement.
{"material": "amorphous C₈₄H₁₆ at 2.822 g/cm³", "nominal_atomic_percent": {"C": 84.0, "H": 16.0}, "how_its_cells_were_made": "Learned potentials (NEPs) cooled 6 melts of about 112 atoms (starting temperature 4000 K) at 35 to 560 K/ps, at the stated density. Of several coolings of each, the amorphous one of lowest energy was annealed by the learned potential PET-MAD. The amorphous ones were 6 from NEP89. VASP, in r²SCAN+rVV10 without spin, then relaxed each glass's atoms at 0 K. Springs hindered gas molecules from forming while it was hot. The density is an input. So fast a quench leaves far more dangling bonds than a real film has, and the composition may really crystallise or unmix.", "cells": 6, "density": {"method": "It's an input.", "g_per_cm3": 2.82}, "pressure": {"method": "The static pressure at that density, in r²SCAN+rVV10 by our DFT code.", "known_error": "It was within 1.5 GPa of VASP's in 19 films. It depends on the quench, and isn't a prediction of a deposited film's stress.", "caution": "Some of these results are doubtful; see the notes after them.", "gpa": 14.5, "notes_on_the_results": {"caution": ["At this density the quenched network is strongly compressed, so the values below aren't those of a film that is free of stress."]}}, "thermal_conductivity": {"method": "Calculated by the harmonic theory of Allen and Feldman, in r²SCAN+rVV10 without spin, by our plane-wave PAW DFT code. That relaxed each cell's atoms again at its volume, to 0.003 eV/Å, and found its force constants by perturbation theory, at 500 eV and the k-point (¼, ¼, ¼). They were interpolated to 4×4×4 wavevectors. The long-ranged forces of the Born charges are left out in every cell, where the filled and empty levels at that k-point, which may be a defect's, lie within 0.5 eV, and the levels there are smeared by 0.05 eV. A mode's diffusivity sums its couplings to the others by the heat flux, and we gave that sum's delta function a Gaussian's standard deviation of 2.9 to 3 meV, which is four spacings of the lower half of the modes. The modes have Bose–Einstein statistics, and the structure is frozen at every temperature. Anharmonicity, the long free paths of sound waves, any electrons' heat and a film's interfaces are left out.", "known_error": "It failed its check, and can read far too low. For 17 films of silicon nitride, silicon and carbon at room temperature, it gave a median 0.7 of the measured value, and 0.4 to 1.0 for eight in ten. It told them apart no better than one constant does. Hydrogenated silicon came out at a third of the measured value, and a bulk diamond-like carbon at under a tenth. Three carbon films read 0.8 to 1.5 at room temperature, and 0.4 to 0.9 at 100 K.", "numerical_tests": "In tests on ten networks' cells, more k-points moved the value at 300 K by 1% or less, and the Born charges' forces by up to 3%. Twice the atoms raised silicon's by 11%. VASP's force constants, with our own sum, agreed within about 1% in one cell.", "cautions": ["Some of these results are doubtful; see the notes after them."], "at_300_k_w_per_m_k": 1.99, "its_standard_error_over_the_cells": 0.03, "by_cell_at_300_k_w_per_m_k": {"1": 2.09, "2": 1.96, "3": 1.88, "4": 1.99, "5": 1.99, "6": 2.01}, "thermal_diffusivity_at_300_k_mm2_per_s": 1.02, "by_temperature_w_per_m_k": {"100 K": 0.436, "150 K": 0.845, "200 K": 1.26, "250 K": 1.65, "300 K": 1.99, "400 K": 2.5, "500 K": 2.85, "600 K": 3.08}, "notes_on_the_results": {"cautions": ["In every cell, halving or doubling the Gaussian changes the value at 300 K by 12 to 16%.", "In every cell, halving or doubling the Gaussian changes the value at 100 K by 40 to 47%."]}}, "minimum_thermal_conductivity": {"method": "Cahill and Pohl's formula, for comparison, with the speeds of sound from Voigt's averages of VASP's r²SCAN+rVV10 elastic constants. For those a learned potential proposed how the ions follow a strain.", "known_error": "For 17 films, the value at 300 K was a median 0.75 of the measured one, and 0.55 to 1.5 for eight in ten. It told them apart no better than one constant does.", "longitudinal_and_transverse_speeds_km_per_s": [14.7, 8.89], "at_300_k_w_per_m_k": 1.9, "at_high_temperature_w_per_m_k": 5.5}, "thermodynamics": {"method": "Our harmonic sums over the same r²SCAN+rVV10 modes of our DFT code, at constant volume.", "known_error": "They weren't checked against measurements. They leave out anharmonicity, expansion, the glass transition and the configurational entropy.", "heat_capacity_j_per_g_k": {"100 K": 0.0664, "150 K": 0.182, "200 K": 0.336, "250 K": 0.51, "300 K": 0.69, "400 K": 1.03, "500 K": 1.3, "600 K": 1.51}, "vibrational_entropy_at_300_k_j_per_k_and_mole_of_atoms": 3.53, "zero_point_energy_mev_per_atom": 198.0}, "vibrations": {"method": "Our sums over the same harmonic r²SCAN+rVV10 modes and Allen–Feldman diffusivities of our DFT code, with the cells pooled. A participation ratio is 1 where all atoms share a mode's energy equally.", "known_error": "They weren't checked against measurements. In four cells of various glasses, VASP's wavenumbers agreed within about 5 cm⁻¹ (root mean square). So small a cell describes the lowest band poorly, and overstates a localised mode's participation ratio.", "columns": ["per cent of the modes", "their mean diffusivity in mm²/s", "per cent of the conductivity at 300 K", "their mean participation ratio at Γ"], "by_wavenumber_per_cm": {"0 to 200": [0.8, 4.753, 13.3, 0.05], "200 to 400": [6.5, 1.624, 30.5, 0.41], "400 to 600": [12.5, 0.992, 27.1, 0.46], "600 to 800": [15.3, 0.791, 17.8, 0.47], "800 to 1000": [14.2, 0.605, 7.8, 0.41], "1000 to 1200": [16.7, 0.311, 2.7, 0.37], "1200 to 1400": [18.3, 0.127, 0.7, 0.27], "1400 to 1600": [7.5, 0.04, 0.0, 0.1], "1600 to 1800": [2.4, 0.009, 0.0, 0.03], "1800 to 2000": [0.2, 0.0, 0.0, 0.02], "2600 to 2800": [0.1, 0.0, 0.0, 0.01], "2800 to 3000": [0.2, 0.0, 0.0, 0.01], "3000 to 3200": [3.2, 0.002, 0.0, 0.01], "3200 to 3400": [1.7, 0.001, 0.0, 0.01]}}, "run_times": ["r²SCAN+rVV10 relaxation, perturbation theory and Allen–Feldman sums in our DFT code, 6 runs (112 to 113 atoms): 288 to 429 s each on 16 vCPUs (AMD EPYC)."]}